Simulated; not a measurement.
{"formula": "LiY4S5", "space_group": "I4/m", "property": "orbital make-up of the electronic states", "method": {"name": "r²SCAN, with Löwdin's projections of the states", "program": "our DFT code", "known_error": "In our tests on 61 crystals, our DFT code and VASP agreed within 0.05 eV on a centre and 1 point on a share nine times in ten, but another choice of orbitals often changes a share by 10 to 60% of itself, and typically moves a centre by 0.1 eV, or by 0.3 for an early metal's d and 0.7 for a metal's p."}, "notes": ["Our DFT code projects the states on free atoms' orbitals, made orthogonal by Löwdin's method, and our own script averages over energy, so counts and shares are approximate.", "A shell's centre is the mean energy of the middle 80% of its filled states, over all its element's atoms, and its marks are the means around their 10% and 90% points. Its count includes its share of the bonds, so a formally empty shell has one too.", "Energies are from the Fermi level, and states are counted down to −17 eV. A shell may have gaps between its marks, so its centre is a mean and needn't be a level. Weight in a distant band can pull a mark far out, and the centre too.", "Densities of states are of both spins, and are converged to about 5%, except beside narrow peaks and in dips. Those at the Fermi level are averaged over about 0.1 eV, so beside a steep edge they take in its tail.", "The rest of the states lies in shells that aren't named, such as most elements' outer s, or in no orbital, as between the atoms. Most metals' empty p shells aren't projected on, so their neighbours' counts and shares take in part of that weight.", "The d shell of Y is wide enough to take in part of the neighbours' states, so its weight in the filled states and at the Fermi level can be too high."], "structure": {"cell": {"a": 8.683, "c": 5.491}, "sites": [["Li", "2a", 0, 0, 0], ["Y", "8h", 0.2007, 0.3983, 0], ["S", "2b", 0, 0, 0.5], ["S", "8h", 0.0962, 0.7056, 0]], "relaxed_in": "r²SCAN", "starting_structure": "a calculated one from the Alexandria database"}, "values": {"filled_shells": {"Y 4d": {"electrons_per_atom": 2.1, "centre_eV": null, "lower_mark_eV": null, "upper_mark_eV": -0.4}, "S 3p": {"electrons_per_atom": 4.7, "centre_eV": -5.13, "lower_mark_eV": -6.3, "upper_mark_eV": -4.0}}, "states_at_the_fermi_level_per_eV_per_atom": 0.29, "mean_states_per_eV_per_atom_in_ranges_from_the_fermi_level": {"−1.5 to 0 eV": 0.2, "−0.3 to 0 eV": 0.29, "0 to 0.3 eV": 0.3, "0 to 1.5 eV": 0.44}, "shares_at_the_fermi_level_percent": {"Y 4d": 83, "S 3p": 10, "the rest": 7}, "states_at_the_fermi_level_per_eV_per_atom_of_its_element": {"Y 4d": 0.61, "S 3p": 0.057}}, "ground_state": {"method": "r²SCAN", "program": "our DFT code", "energy_above_hull_meV_per_atom": 4, "magnetic_order": "none"}, "notes_on_the_results": {"notes": ["Part of Y 4d lies far down, among the s bands, which pull its lower mark down to −12.1 eV, and can pull its centre too, which comes out at −4.49 eV, so neither is given as a value.", "Within 1.5 eV of the Fermi level the density of states, per eV and atom and averaged over about 0.1 eV, is highest (0.57) at +1.40 eV. Within 1.5 eV of the Fermi level it is lowest (0.056) at the lower end of that range."]}, "run_times": {"this_property": ["Our DFT code, r²SCAN single point with density of states (10 atoms, 8×8×8 k-mesh, 14×14×14 k-mesh for the density of states): 41 s on 16 vCPUs (Intel Xeon)."]}}